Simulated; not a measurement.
{"formula": "LaAcTh2Sb4", "space_group": "P2/m", "property": "electric field gradients and quadrupole couplings", "method": {"name": "r²SCAN+rVV10", "program": "dft", "known_error": "In our tests on 74 crystals, 83 quadrupole couplings of various elements lay typically 10% from the measured ones, and within 25% four times in five, though small ones can be far off."}, "notes": ["The gradients are for atoms at rest. Vzz is the tensor's principal value of largest size. A coupling is the size of eQVzz/h, for the isotope's tabulated quadrupole moment Q (Stone, IAEA, INDC(NDS)-0833, 2021). A site's number counts its element's sites in the structure's order.", "Spin–orbit coupling is left out, which can move the gradients at and beside Th and Sb. In our tests it moved some heavy elements' by next to nothing, and Bi's in Bi₂Se₃ by over half."], "structure": {"cell": {"a": 7.933, "b": 4.58, "c": 7.978, "beta": 109.36}, "sites": [["La", "1a", 0, 0, 0], ["Ac", "1e", 0.5, 0.5, 0], ["Th", "1f", 0, 0.5, 0.5], ["Th", "1g", 0.5, 0, 0.5], ["Sb", "2m", 0.2416, 0, 0.7364], ["Sb", "2n", 0.2498, 0.5, 0.2605]], "relaxed_in": "r²SCAN+rVV10", "starting_structure": "a calculated one from the Alexandria database"}, "values": {"sites": {"La": {"Vzz_1e21_V_per_m2": -0.3, "asymmetry": 0.39, "isotope": "139La", "quadrupole_coupling_size_MHz": 1.5, "highest_NQR_line_MHz": 0.316}, "Ac": {"Vzz_1e21_V_per_m2": -1.38, "asymmetry": 0.42}, "Th1": {"Vzz_1e21_V_per_m2": 0.51, "asymmetry": 0.22, "isotope": "229Th", "quadrupole_coupling_size_MHz": 38.3, "highest_NQR_line_MHz": 11.4}, "Th2": {"Vzz_1e21_V_per_m2": 0.54, "asymmetry": 0.04, "isotope": "229Th", "quadrupole_coupling_size_MHz": 40.4, "highest_NQR_line_MHz": 12.1}, "Sb1": {"Vzz_1e21_V_per_m2": 1.53, "asymmetry": 0.01, "Vzz_axis": "along its bonds to La and Th", "isotope": "121Sb", "quadrupole_coupling_size_MHz": 20.1, "highest_NQR_line_MHz": 6.04}, "Sb2": {"Vzz_1e21_V_per_m2": -1.52, "asymmetry": 0.02, "Vzz_axis": "along its bonds to Ac and Th", "isotope": "121Sb", "quadrupole_coupling_size_MHz": 19.9, "highest_NQR_line_MHz": 5.98}}}, "ground_state": {"method": "r²SCAN+rVV10", "program": "dft", "energy_above_hull_meV_per_atom": 3, "magnetic_order": "none"}, "notes_on_the_results": {"notes": ["By Löwdin's projections, Sb1's p orbital along the axis of Vzz holds 1.25 electrons, and the two across it 1.27 each on average; Sb2's p orbital along the axis of Vzz holds 1.28 electrons, and the two across it 1.27 each on average. These counts move charge from anions to cations, so they compare only between sites with like neighbours, and to about 0.03 electron. In our tests an imbalance of under 0.2 electron followed the gradient poorly.", "At La, Ac, Th1 and Th2, a coarser mesh of k-points may change the gradient by up to a quarter, or by 0.04 × 10²¹ V/m² where it is small.", "We haven't compared a gradient at Ac, Th1 and Th2 with measurement, so the known error doesn't cover it."]}, "run_times": {"this_property": ["r²SCAN+rVV10 single point with electric field gradients, 2 runs (8 atoms): 43 s (686 k-points) and 78 s (1,458 k-points) on 16 vCPUs (Intel Xeon).", "r²SCAN+rVV10 single point (8 atoms, 336 k-points): 28 s on 16 vCPUs (Intel Xeon).", "Together these used 40 vCPU-minutes."]}}